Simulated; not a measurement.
{"formula": "PbY2IrO8", "space_group": "Cmmm", "property": "magnetic ground state among collinear orders", "method": {"name": "r²SCAN", "program": "The DFT code, and the DFT code for spin–orbit coupling, in r²SCAN's locally collinear form", "known_error": "On oxides and halides that come out as metals without a U in our tests, it told rightly whether a magnet has a net moment or is an antiferromagnet in 25 of 44, and gave moments to 32 of 38 that have no magnetic order. Its competing phases and elements may have used any of our builds. Put on one zero, their energies agreed within 0.13 meV per atom in nine of ten, but about one magnetic run in fifty ended in another state."}, "notes": ["The moments are spins alone, and a site's is that within a sphere whose radius is about 0.4 of its atom's shortest bond. That holds only a third to three quarters of a 4d or 5d ion's spin.", "A label such as O2 counts that element's sites, in the structure's order.", "The values with spin–orbit coupling rest on a further run, with no atom moved and the spins started along c. All the others leave it out.", "The polarisation is averaged over about 0.1 eV.", "The ground state's two gaps alone don't show whether spin–orbit coupling has inverted the bands.", "Without a U, r²SCAN can turn an insulating oxide or halide with moments into a metal.", "The magnetic orders were compared without spin–orbit coupling, which is strong on Ir, and can change which is lowest.", "r²SCAN can give a metal moments that are too large, or that the real one lacks, and can choose the wrong order."], "caution": "Some of these results are doubtful; see the notes after them.", "structure": {"cell": {"a": 6.905, "b": 7.073, "c": 6.771}, "sites": [["Pb", "2a", 0, 0, 0], ["Y", "4l", 0, 0.5, 0.2515], ["Ir", "2d", 0, 0, 0.5], ["O", "4g", 0.3039, 0, 0], ["O", "4h", 0.2701, 0, 0.5], ["O", "8n", 0, 0.1817, 0.2829]], "relaxed_in": "r²SCAN", "starting_structure": "a calculated one from the Alexandria database"}, "values": {"magnetic_order": "ferromagnetic", "kind_of_order_is_decided_in_this_method": false, "net_moment_μB_per_formula_unit": 1.0, "magnetisation_T": 0.07, "site_moments_μB": {"Ir": 0.43, "O2": 0.1}, "spin_polarisation_at_fermi_level_percent": 98, "whole_band_gap_of_the_insulating_spin_eV": 0.38, "with_spin_orbit": {"sizes_of_spin_moments_μB": {"Ir": 0.16}, "net_spin_moment_μB_per_formula_unit": 0.37}, "without_it_on_the_same_k_points": {"sizes_of_spin_moments_μB": {"Ir": 0.43}, "net_spin_moment_μB_per_formula_unit": 1.0}, "list_of_orders": [{"order": "parallel spins", "energy_meV_per_magnetic_atom": 0}, {"order": "spins opposed in none of the Ir–Ir pairs at 4.94 Å and all at 6.77 Å", "energy_meV_per_magnetic_atom": 3.3}, {"order": "spins opposed in 1/4 of the Ir–Ir pairs at 4.94 Å and all at 6.77 Å", "energy_meV_per_magnetic_atom": 10.4}, {"order": "spins opposed in half of the Ir–Ir pairs at 4.94 Å and all at 6.77 Å", "energy_meV_per_magnetic_atom": 16.7}, {"order": "spins opposed in all of the Ir–Ir pairs at 4.94 Å and all at 6.77 Å", "energy_meV_per_magnetic_atom": 17.4}]}, "ground_state": {"method": "r²SCAN", "program": "The DFT code, and the DFT code for spin–orbit coupling, in r²SCAN's locally collinear form", "energy_above_hull_meV_per_atom": 82}, "notes_on_the_results": {"notes": ["By their coarse meshes of k-points, the list's energies can be several meV off.", "The magnetic order is undecided, since the lowest states are too close to rank with confidence. One of them has opposed spins and no net moment, and the values are for another.", "This is the lowest state found from eight collinear starts. The list's distances and energies, per Ir, are from rougher runs with fewer k-points, on the structure relaxed from parallel spins. With the full k-points, and relaxed only where that promised a gain, the best other state lies 3.8 meV per Ir higher. The list leaves out further states, from +17.6 up.", "It is a half-metal, with its gap in the minority spin.", "The run with the coupling has a gap of 0.14 eV, and the ground state has none without it, where one under 0.05 eV counts as none.", "With spin–orbit coupling, Ir's spin density can point many ways within each atom, and r²SCAN has no unique form for that. The run with it takes the locally collinear form, which follows the spin's direction at each point. The gap and Ir's spin can depend strongly on that choice, and on the code. The projected form, which is the DFT code's default and takes only the spin along one axis, tends to give narrower gaps, and the multicollinear form wider ones. None is known to be the most accurate.", "The integral of the spin density's size, whatever its direction, is 1.07 μB per formula unit with the coupling and 1.10 without it."]}}